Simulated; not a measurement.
{"formula": "BiFeO3", "space_group": "R3m", "property": "core-level binding energy in X-ray photoemission", "of": {"line": "O 1s"}, "method": {"name": "HSE06 without the valence electrons' spin–orbit coupling, with a core electron taken out of one atom in a supercell of 80 atoms, and the valence electrons relaxed (ΔSCF)", "program": "dft", "known_error": "In our tests without moments, this calculation in HSE06 missed 25 measured lines of B to Ti by 0.45 eV on average, mostly on the low side."}, "notes": ["The spins were started in the crystal's antiferromagnetic order, but without its U.", "Counted from the valence band's top, an energy tells as much of that top as of the atom's charge, and a spectrum that is counted from the Fermi level would lie higher.", "The energies are the calculation's own, with no measured line to set their scale. In the supercell, the DFT code's search for a lower state of the electrons was off. Satellites, vibrations and surfaces are left out.", "The remaining notes are on the crystal's structure and ground state.", "A real form can lie above another if it is made at high pressure or temperature. DFT can also misrank two forms, as r²SCAN puts rutile above anatase, and hcp Co above bcc.", "In our tests on oxides, the gap in r²SCAN with a U missed measured ones by 0.5 eV on average, and was about as often too wide as too narrow.", "r²SCAN+U can choose the wrong magnetic order, or give one to a crystal that really has none."], "structure": {"cell": {"a": 5.625, "c": 7.113}, "sites": [["Bi", "3a", 0, 0, 0], ["Fe", "3a", 0, 0, 0.4245], ["O", "9b", 0.1575, 0.8425, 0.2181]], "relaxed_in": "r²SCAN+U (U = 2.5 eV on Fe)", "starting_structure": "a calculated one from the Materials Project"}, "values": {"binding_energy_from_the_valence_band_top_eV": 526.51, "counted_from": "the valence band's top"}, "ground_state": {"method": "r²SCAN+U", "program": "dft", "energy_above_hull_meV_per_atom": 23, "magnetic_order": "antiferromagnetic"}, "notes_on_the_results": {"notes": ["The same calculation in plain r²SCAN gives 528.30 eV. Part of that difference is the core's own, and alike in all of the element's crystals.", "The hole leaves the supercell charged. The DFT code adds 0.28 eV for its periodic images, with the electrons' permittivity of 6.8 to 7.7 that it gives in PBEsol+U.", "The remaining notes are on the crystal's structure and ground state.", "Another structure of this formula, a measured one (COD 2102909) in space group R3c, lies 20 meV per atom below the crystal."]}, "run_times": {"this_property": ["HSE06 single point (10 atoms, 32 k-points, spin-polarised): 15 s on 16 vCPUs (AMD EPYC).", "PBEsol+U DFPT permittivity and Born charges with their ground state (10 atoms, 5×5×5 k-mesh, 6×6×6 k-mesh for the field's response in a reduced basis, spin-polarised): 2.4 min on 16 vCPUs (AMD EPYC).", "pydefect, image-charge correction: 3 s on 4 vCPUs (Intel Xeon).", "HSE06 ΔSCF core-level binding energy from a ground state and a core-hole run (80 atoms, 4 k-points, spin-polarised): 21 min on 32 vCPUs (AMD EPYC).", "r²SCAN+U single point (10 atoms, 32 k-points, spin-polarised): 7 s on 4 vCPUs (AMD EPYC).", "r²SCAN single point (10 atoms, 32 k-points, spin-polarised): 5 s on 4 vCPUs (AMD EPYC).", "r²SCAN ΔSCF core-level binding energy from a ground state and a core-hole run (80 atoms, 4 k-points, spin-polarised): 92 s on 16 vCPUs (AMD EPYC).", "Together these used 12 vCPU-hours."]}}